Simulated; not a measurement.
{"formula": "RbN3", "space_group": "I4/mcm", "property": "Seebeck coefficient against doping and temperature", "of": {"carriers": "holes"}, "method": {"name": "Boltzmann equation at a constant relaxation time, on HSE06's bands with spin–orbit coupling, as our own script fitted them to its levels and r²SCAN's", "program": "The DFT code and BoltzTraP2 26.3.1", "known_error": "In our only tests with gaps over 1 eV in r²SCAN, on three oxides and TiCoSb, whose gaps reach 2.2 eV, it fell short of all 14 measured coefficients, typically by a third."}, "notes": ["BoltzTraP2 interpolated the bands from 67 k-points that symmetry leaves distinct, and misses further points near the edges by about 1 meV.", "Each mass is that of one parabolic band with as many holes and the same conductivity or Seebeck coefficient.", "While one sign of carrier conducts, the coefficient depends on how the relaxation time changes with energy, and not on its length. The second set of values has scattering in proportion to the density of states, which in doped crystals missed measurements by more, nearly always falling short, and sometimes had the wrong sign.", "Doping only moves the Fermi level in the static crystal's bands, which is crude at 10²¹ per cm³. Phonon drag and polarons are left out, and whether the crystal can be so doped or so heated isn't calculated.", "The remaining notes are on the crystal's structure and ground state.", "r²SCAN makes azides too stable beside N₂. So an azide can seem stable though the real one would release energy by giving off N₂.", "The gap in r²SCAN is typically 20 to 30% too narrow, by our tests."], "caution": "Some of these results are doubtful; see the notes after them.", "values": {"net_doping_per_cm3": [1e+18, 1e+19, 1e+20, 1e+21], "seebeck_coefficient_microvolt_per_K": {"300 K": [632, 435, 245, 104], "600 K": [745, 547, 351, 170], "900 K": [805, 607, 409, 218]}, "seebeck_coefficient_with_scattering_by_density_of_states_microvolt_per_K": {"300 K": [553, 356, 167, 32], "600 K": [662, 464, 269, 95], "900 K": [733, 535, 338, 150]}, "seebeck_coefficient_by_axis_microvolt_per_K": {"a": {"300 K": [634, 437, 247, 106], "600 K": [744, 546, 350, 167], "900 K": [801, 603, 405, 212]}, "c": {"300 K": [588, 390, 196, 34], "600 K": [757, 560, 368, 238], "900 K": [896, 698, 503, 326]}}, "conductivity_over_relaxation_time_1e18_per_ohm_m_s": {"300 K": [0.012, 0.12, 1.2, 9.1], "600 K": [0.0082, 0.082, 0.81, 6.8], "900 K": [0.0053, 0.053, 0.52, 4.7]}, "conductivity_over_relaxation_time_by_axis_1e18_per_ohm_m_s": {"a": {"300 K": [0.018, 0.18, 1.7, 13], "600 K": [0.012, 0.12, 1.2, 9.9], "900 K": [0.0076, 0.076, 0.75, 6.7]}, "c": {"300 K": [0.0017, 0.017, 0.15, 0.6], "600 K": [0.00084, 0.0084, 0.08, 0.62], "900 K": [0.00071, 0.007, 0.07, 0.67]}}, "fermi_level_below_the_valence_band_top_eV": {"300 K": [-0.12, -0.06, 0.0, 0.09], "600 K": [-0.32, -0.2, -0.08, 0.05], "900 K": [-0.56, -0.38, -0.2, -0.01]}, "conductivity_mass_in_electron_masses": {"300 K": [2.3, 2.3, 2.4, 3.1], "600 K": [3.4, 3.4, 3.5, 4.1], "900 K": [5.3, 5.3, 5.4, 6.0]}, "seebeck_mass_in_electron_masses": {"300 K": [2.9, 2.9, 3.0, 3.8], "600 K": [3.5, 3.5, 3.5, 3.7], "900 K": [3.7, 3.7, 3.7, 3.7]}, "highest_power_factor_over_relaxation_time_1e10_W_per_m_K2_s": {"300 K": 10, "600 K": 20, "900 K": 22}, "doping_at_that_power_factor_per_cm3": {"300 K": 7e+20, "600 K": 1e+21, "900 K": 1e+21}, "seebeck_coefficient_at_that_power_factor_microvolt_per_K": {"300 K": 120, "600 K": 172, "900 K": 218}, "gap_of_these_bands_eV": 5.54}, "structure": {"cell": {"a": 6.314, "c": 7.481}, "sites": [["Rb", "4a", 0, 0, 0.25], ["N", "4d", 0, 0.5, 0], ["N", "8h", 0.1318, 0.6318, 0]], "relaxed_in": "r²SCAN", "starting_structure": "a measured one from the Crystallography Open Database"}, "ground_state": {"method": "r²SCAN", "program": "dft", "energy_above_hull_meV_per_atom": 0, "magnetic_order": "none"}, "notes_on_the_results": {"notes": ["The bands are r²SCAN's, corrected by a fit to HSE06's own levels at 57 k-points. Near the edges the fit misses a point that is left out of it by about 2 meV, on average.", "The bands have a gap of 5.54 eV, against a gap of 4.70 eV in r²SCAN with spin–orbit coupling.", "Within 0.3 eV of their top, the valence bands have maxima at the zone-boundary point k = (0, 0, 1) (one valley). Here k is in the reciprocal axes of the conventional cell. Valleys with a barrier of under 15 meV between them count as one.", "The values without an axis are for grains of all orientations side by side. It can conduct under 5% as well along c as it does at best, so the coefficient there is of little use.", "The highest power factor is sought among the dopings of 10¹⁷ to 10²¹ per cm³ that give the coefficient the carriers' own sign, and leave the Fermi level within 0.5 eV of the gap. At 900 K it is still rising at one of those limits."]}, "run_times": {"this_property": ["r²SCAN+SOC single point with band energies, 2 runs (8 atoms, 75 k-points): 4 s (bands at 51 k-points) and 8 s (bands at 40 k-points) on 16 vCPUs (AMD EPYC).", "r²SCAN+SOC single point with band energies (8 atoms, 75 k-points, bands at 9 k-points): 9 s on 4 vCPUs (AMD EPYC).", "Gaussian-process model of a hybrid's correction to the bands, 3 runs: 1 s each on 4 vCPUs, summing to 3 s.", "HSE06+SOC single point with band energies, 2 runs (8 atoms, 45 k-points, light settings): 31 s (bands at 20 k-points) and 43 s (bands at 28 k-points) on 16 vCPUs (AMD EPYC).", "BoltzTraP2, band interpolation and Boltzmann transport (8 atoms, 8 bands, 67 irreducible k-points): 5 s on 4 vCPUs (AMD EPYC).", "BoltzTraP2, band interpolation and search for valleys (8 atoms, 8 bands, 67 irreducible k-points): 3 s on 4 vCPUs (AMD EPYC).", "Together these used 24 vCPU-minutes."]}}